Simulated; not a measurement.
{"formula": "Rb2GeO2S", "space_group": "P-1", "property": "effective masses", "method": {"name": "r²SCAN without spin–orbit coupling or phonons, as the bare bands' conductivity masses, averaged over each edge's carriers at 300 K", "program": "The DFT code and BoltzTraP2 26.3.1", "known_error": "We have no test on bands as narrow as its holes', whose masses depend strongly on the functional, and whose real carriers often hop as small polarons, while in our tests the electrons' masses of 12 semiconductors were 8% off HSE06's."}, "notes": ["A carrier's mass is the harmonic mean over directions.", "The distance to the next band is the least at one k-point, among the states within 0.1 eV of the edge.", "Coordinates of k are in the reciprocal axes of the conventional cell.", "The remaining notes are on the crystal's structure and ground state.", "The gap in r²SCAN is typically 20 to 30% too narrow, by our tests."], "caution": "The crystal's structure or ground state is in some doubt; see the notes after the results.", "structure": {"cell": {"a": 6.783, "b": 6.643, "c": 7.242, "alpha": 74.01, "beta": 68.94, "gamma": 70.52}, "sites": [["Rb", "2i", 0.1096, 0.143, 0.2047], ["Rb", "2i", 0.4129, 0.5562, 0.2635], ["Ge", "2i", 0.3786, 0.0283, 0.6872], ["O", "2i", 0.3705, 0.8992, 0.4949], ["O", "2i", 0.436, 0.839, 0.8874], ["S", "2i", 0.1161, 0.3183, 0.7306]], "relaxed_in": "r²SCAN", "starting_structure": "a calculated one from the Open Quantum Materials Database"}, "values": {"electron_mass_mₑ": 0.43, "electron_masses_by_direction_mₑ": {"at 20° from [1−10]": 0.37, "at 13° from [111]": 0.46, "at 20° from [01−1]": 0.48}, "electron_density_of_states_mass_mₑ": 0.42, "effective_density_of_conduction_states_at_300_K_per_cm3": 6.9e+18, "conduction_bottom_at": "Γ", "distance_to_the_next_conduction_band_eV": 1.7, "hole_mass_mₑ": 8.0, "hole_masses_by_direction_mₑ": {"at 6° from c": 3.9, "at 3° from [1−10]": 11, "at 15° from [11−1]": 40}, "hole_density_of_states_mass_mₑ": 8.7, "effective_density_of_valence_states_at_300_K_per_cm3": 6.4e+20, "valence_top_at": "zone-boundary point k = (0.5, 0.5, 0)", "distance_to_the_next_valence_band_eV": 0.2}, "ground_state": {"method": "r²SCAN", "program": "dft", "energy_above_hull_meV_per_atom": 14, "magnetic_order": "none"}, "notes_on_the_results": {"notes": ["The remaining notes are on the crystal's structure and ground state.", "The crystal's relaxation moved far from the starting structure."]}, "run_times": {"this_property": ["r²SCAN single point with band energies, 5 runs (12 atoms, 36 k-points): from 7 s (bands at 106 k-points) to 26 s (bands at 320 k-points) on 16 vCPUs, summing to 69 s.", "BoltzTraP2, band interpolation and Boltzmann transport (12 atoms, 5 bands, 630 irreducible k-points): 12 s on 4 vCPUs (AMD EPYC).", "Together these used 19 vCPU-minutes."]}}